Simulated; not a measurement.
{"film": "porous organosilicate glass (SiCOH) with two methyl groups to three Si", "guest": "Pd", "charge": "0", "method": "Plane-wave PAW DFT in our DFT code, at Γ, in fixed periodic cells with one added atom of the guest. Many starts were proposed by a learned potential, and r²SCAN found every structure here, with a cutoff of 330 eV, coarse grids and a held total spin. Energies are single points at those structures, with a free spin and the program's search for lower electronic states, in r²SCAN, r²SCAN+rVV10 and PBEsol at 570 eV, and in HSE06 and DD-PBE0 at 510 eV. (The cutoffs are smooth, and the program's warnings quote their upper ends, 10% higher.) Another method may prefer another site, spin or path than r²SCAN's. DD-PBE0 is PBE0 with 1/ε∞ of exact exchange, here 0.54. A full shell with a wide gap was tested for a magnetic state only in r²SCAN. There is no spin–orbit coupling, and no thermal or zero-point term. A cell's highest filled and lowest empty Kohn–Sham levels are given where they lie at the guest, shifted for its images, which can put them outside the gap.", "cells": "The film is modelled by 5 periodic cells, with no surface, which were chosen from 12 for a low energy and a wide gap. Each was built from chosen groups, with no dangling bond, by Wooten, Winer and Weaire's bond switching on our own rough springs, at a chosen 1.12 g/cm³ and around a pore about 1 nm wide, so its chemistry is assumed, and a deposited film has more defects. The learned potential PET-MAD-S 1.6 then relaxed each, with or without a brief anneal, and kept whichever of 50 or more local disturbances lowered it, and r²SCAN+rVV10 relaxed it to zero stress. This record uses 3 of them.", "check_against_measurements": "This film and charge haven't been checked. In the method's main check, which it missed, singly charged ions' barriers in SiO₂ and As₂Se₃ were about a quarter too low. Six looser comparisons were from 56% too low to 31% too high, and four disputed or doubtful measurements were missed by factors of 2 to 9.", "known_errors": "Cells' barriers scatter by a median 21% of their mean. A missed chain leaves a barrier too high, and a missed site too low. Searched twice as hard from another seed, 11 barriers under 2.8 eV moved by a mean of 7% (37% at worst). Higher ones are usually too high: 11 moved by a mean of 12% (39% at worst), mostly downwards. The RPA, at r²SCAN's structures, differed from 113 full shells' barriers by a mean of 4%, and VASP's r²SCAN from 14 barriers by 1%. In cells four times as large, 9 barriers at charge +1 moved by a mean of 1.4%, and 3 other saddles weren't found again. Real films have rarer and deeper traps, and other defects, than a few small cells do.", "film_alone": {"atoms_in_a_cell": {"Si": 27, "C": 18, "O": 45, "H": 54}, "density_g_per_cm3": 1.29, "r²SCAN_permittivity_at_Γ_as_a_median_of_three_cells": {"static": 2.59, "optical": 1.85}, "gap_at_Γ_eV": {"r²SCAN": 6.39, "r²SCAN+rVV10": 6.26, "PBEsol": 5.65, "HSE06": 7.02, "DD-PBE0": 10.24}}, "definitions": "A cell's barrier is the highest top on the lowest chain of hops found that takes the guest from its lowest site to a site at least 10 Å away, and counts from the lowest site. The search, in r²SCAN, pulled the guest from the low sites in many directions, ran elastic bands between some of them, converged the saddles that mattered, and relaxed to both sides of each. The other methods were run only at the first site and r²SCAN's one or two highest tops, so they can miss their own highest. It's that atom's own barrier, with no field and no other defect. The charge is the whole cell's, and the barrier has no correction for its images. The film's strain energy is that of its atoms as they stand, with the guest taken away, over the untouched film. Its lasting change compares the last site with the first, each emptied and relaxed. Two of the film's atoms count as bonded up to 0.33 Å over their covalent radii's sum, unless both are Si, Ge, B or P and they share two or more N, O or C neighbours. A bond is listed as broken or made only if their distance also changes by over 0.5 Å, and a metal's contacts with metals, Si or Ge aren't listed.", "this_charge's_mean_energy_over_the_stablest_at_mid-gap_eV": {"r²SCAN": 0.0, "HSE06": 0.0}, "mean_barrier_eV": {"r²SCAN": 0.84, "r²SCAN+rVV10": 0.84, "PBEsol": 0.94, "HSE06": 0.67, "DD-PBE0": 0.41}, "methods_spread_percent_of_r²SCAN's": 63, "methods_agree_on_the_cells'_order": true, "rates": {"about": "log₁₀ of the rate a second of such a move, from each method's mean barrier, with an assumed prefactor of 10¹³ a second, no field, and the film and the charge unchanged. An error of 0.2 eV is 1.5 powers of ten at 400 °C.", "100 °C": {"r²SCAN": 1.7, "r²SCAN+rVV10": 1.7, "PBEsol": 0.3, "HSE06": 4.0, "DD-PBE0": 7.5, "r²SCAN's_slowest_and_fastest_cells": [0.5, 3.0]}, "400 °C": {"r²SCAN": 6.7, "r²SCAN+rVV10": 6.7, "PBEsol": 6.0, "HSE06": 8.0, "DD-PBE0": 9.9, "r²SCAN's_slowest_and_fastest_cells": [6.0, 7.4]}}, "by_cell": {"cell 1": {"search": "186 pulls and 8 bands met 187 sites and 51 converged saddles, in 12,870 force calls, of which the last 3,873 gained little or nothing.", "barrier_eV": {"r²SCAN": 0.84, "r²SCAN+rVV10": 0.81, "PBEsol": 0.94, "HSE06": 0.67, "DD-PBE0": 0.3}, "r²SCAN": {"lowest_site": {"film's_bonds_changed": {"broken": {"Si–C": 1}}, "neighbours_Å": "C 2.02, Si 2.22, O 2.37, O 2.52", "guest's_Bader_charge_e": -0.35, "cell's_moment_μB": 0, "highest_filled_level": {"over_the_film's_valence_edge_eV": 2.49, "share_on_the_guest": 0.76}, "film's_strain_energy_eV": 3.81, "atoms_within_3.6_Å_of_the_guest_xyz": "C -1.36 0.73 1.30; Si -0.85 1.64 -1.23; O 1.63 -1.26 -1.17; H -1.96 -0.15 1.54; H -0.76 1.04 2.16; O 0.83 -2.11 1.10; H -2.04 1.54 1.04; Si 1.37 -2.66 -0.35; O -0.06 1.64 -2.69; O -0.69 3.16 -0.62; O -2.41 1.50 -1.70; H -0.84 -3.14 -1.28; O 3.37 0.09 1.20"}, "highest_top": {"distance_from_the_lowest_site_Å": 4.9, "film's_bonds_changed_since_then": {"made": {"Si–C": 1}}, "neighbours_Å": "H 1.89, H 1.94, H 2.12, O 2.64", "guest's_Bader_charge_e": 0.07, "cell's_moment_μB": 0, "highest_filled_level": {"over_the_film's_valence_edge_eV": 3.57, "share_on_the_guest": 0.82}, "film's_strain_energy_eV": 0.17, "atoms_within_3.6_Å_of_the_guest_xyz": "H -0.67 1.77 -0.11; H 1.77 0.62 0.52; H -1.84 0.56 -0.90; C -1.65 1.63 -0.66; O 0.08 -2.63 -0.25; C 2.63 0.71 -0.20; O -0.97 -1.83 2.02; O 1.21 0.14 -2.69; Si 2.45 -0.27 -1.74; O 0.19 0.29 3.07; H -2.43 1.95 0.03; H 2.75 1.78 -0.40; O 2.36 -1.86 -1.40; Si -0.21 -3.05 1.29; H -3.02 -1.66 -0.66; Si 1.24 -3.03 -1.34; H 3.52 0.37 0.34; Si -0.80 -0.95 3.37"}, "hops": [{"top_eV": 0.74, "neighbours_at_the_top_Å": "H 2.16, C 2.17, Si 2.28, O 2.59", "next_site_eV": 0.63, "neighbours_there_Å": "H 1.81, H 2.17, O 2.49, Si 2.55", "guest_moves_Å": 2.1, "film's_largest_move_Å": 1.6}, {"top_eV": 0.82, "neighbours_at_the_top_Å": "H 1.84, H 1.92, O 2.42", "next_site_eV": 0.63, "neighbours_there_Å": "H 1.83, H 1.96, O 2.23", "guest_moves_Å": 1.9, "film's_largest_move_Å": 0.7}, {"top_eV": 0.84, "neighbours_at_the_top_Å": "H 1.89, H 1.94, H 2.12, O 2.64", "next_site_eV": 0.65, "neighbours_there_Å": "H 1.77, H 1.97, H 2.03", "guest_moves_Å": 2.2, "film's_largest_move_Å": 1.1}, {"top_eV": 0.82, "neighbours_at_the_top_Å": "H 1.87, H 2.00, O 2.34", "next_site_eV": 0.6, "neighbours_there_Å": "H 1.77, O 2.27, Si 2.61", "guest_moves_Å": 3.2, "film's_largest_move_Å": 1.0, "lesser_sites_passed": 2}, {"top_eV": 0.77, "neighbours_at_the_top_Å": "H 1.77, H 1.91, Si 2.87", "next_site_eV": 0.59, "neighbours_there_Å": "H 1.85, H 1.90, H 1.99, H 2.13", "guest_moves_Å": 3.4, "film's_largest_move_Å": 1.2, "lesser_sites_passed": 2}], "film's_bonds_changed_at_the_end": {"made": {"Si–C": 1}}, "lasting_change_in_the_film_eV": 0.0}}, "cell 2": {"search": "251 pulls and 7 bands met 187 sites and 34 converged saddles, in 13,037 force calls, of which the last 4,336 gained little or nothing.", "barrier_eV": {"r²SCAN": 0.93, "r²SCAN+rVV10": 0.97, "PBEsol": 0.98, "HSE06": 0.73, "DD-PBE0": 0.61}, "r²SCAN": {"lowest_site": {"film's_bonds_changed": {"broken": {"Si–C": 1}}, "neighbours_Å": "C 2.02, Si 2.22, O 2.35, O 2.58", "guest's_Bader_charge_e": -0.31, "cell's_moment_μB": 0, "highest_filled_level": {"over_the_film's_valence_edge_eV": 2.43, "share_on_the_guest": 0.75}, "film's_strain_energy_eV": 4.0, "atoms_within_3.6_Å_of_the_guest_xyz": "C -0.44 1.09 -1.64; Si -1.83 -1.15 -0.51; O 0.39 -1.40 1.85; H 0.53 1.48 -1.96; O 1.70 1.65 1.03; H -1.10 1.91 -1.36; H -0.89 0.57 -2.49; O -1.90 -2.21 0.77; Si -1.06 -2.15 2.15; O -0.63 2.68 1.71; O -3.21 -0.27 -0.47; H 0.70 -0.78 -3.22; O -1.97 -2.06 -1.86; Si 0.88 3.06 1.28; O 2.84 -0.47 2.01; Si 1.66 -1.16 2.87; Si 3.16 0.97 1.34"}, "highest_top": {"distance_from_the_lowest_site_Å": 3.2, "film's_bonds_changed_since_then": {"made": {"Si–C": 1}}, "neighbours_Å": "H 1.86, C 2.13, H 2.15, Si 2.33, Si 2.73", "guest's_Bader_charge_e": -0.12, "cell's_moment_μB": 0, "highest_filled_level": {"over_the_film's_valence_edge_eV": 1.98, "share_on_the_guest": 0.7}, "film's_strain_energy_eV": 1.7, "atoms_within_3.6_Å_of_the_guest_xyz": "H -1.64 0.83 -0.27; C 1.87 -1.03 -0.05; H 1.96 -0.27 -0.84; Si 0.31 -2.16 0.82; C -2.31 0.45 0.57; H 0.16 2.60 0.81; Si -1.70 -0.47 2.08; H 2.55 -0.80 0.77; O -1.03 -1.92 1.78; H -0.01 -1.19 -2.64; H 2.19 -1.95 -0.53; H -3.04 -0.18 0.07; O -0.72 0.43 3.02; H -2.81 1.36 0.90; O -0.13 -3.26 -0.28; H -1.73 -1.55 -2.38; C -0.11 2.95 1.81; C -0.79 -1.95 -2.75; Si 0.28 1.71 3.12"}, "hops": [{"top_eV": 0.93, "neighbours_at_the_top_Å": "H 1.86, C 2.13, H 2.15, Si 2.33, Si 2.73", "next_site_eV": 0.61, "neighbours_there_Å": "H 1.81, H 1.81, Si 2.59", "guest_moves_Å": 3.4, "film's_largest_move_Å": 2.3, "lesser_sites_passed": 5}, {"top_eV": 0.79, "top_is": "the highest point of a pull or a band, as no saddle converged", "neighbours_at_the_top_Å": "H 1.84, H 1.99, H 2.21, H 2.23", "next_site_eV": 0.67, "neighbours_there_Å": "H 1.90, H 1.96, H 2.00, H 2.14", "guest_moves_Å": 3.1, "film's_largest_move_Å": 2.5}, {"top_eV": 0.83, "neighbours_at_the_top_Å": "H 1.75, H 2.07, H 2.30", "next_site_eV": 0.51, "neighbours_there_Å": "H 1.79, H 1.95, H 2.19, H 2.29, Si 2.60", "guest_moves_Å": 1.8, "film's_largest_move_Å": 1.7}, {"top_eV": 0.82, "neighbours_at_the_top_Å": "H 1.79, H 2.05, H 2.20, H 2.21, Si 2.71", "next_site_eV": 0.61, "neighbours_there_Å": "H 1.72, H 1.97, H 2.06", "guest_moves_Å": 1.9, "film's_largest_move_Å": 1.8, "lesser_sites_passed": 2}, {"top_eV": 0.88, "neighbours_at_the_top_Å": "H 1.98, H 2.00, H 2.06", "next_site_eV": 0.63, "neighbours_there_Å": "H 1.80, O 2.30, Si 2.48", "guest_moves_Å": 2.7, "film's_largest_move_Å": 1.5, "lesser_sites_passed": 2}], "film's_bonds_changed_at_the_end": {"made": {"Si–C": 1}}, "lasting_change_in_the_film_eV": 0.0}}, "cell 3": {"search": "389 pulls and 11 bands met 243 sites and 60 converged saddles, in 18,539 force calls, of which the last 3,903 gained little or nothing. It had gone on from a lower site that was found after it first ended.", "barrier_eV": {"r²SCAN": 0.74, "r²SCAN+rVV10": 0.74, "PBEsol": 0.89, "HSE06": 0.62, "DD-PBE0": 0.33}, "r²SCAN": {"lowest_site": {"film's_bonds_changed": {"broken": {"Si–C": 1}}, "neighbours_Å": "C 2.00, Si 2.20, O 2.32, O 2.52", "guest's_Bader_charge_e": -0.37, "cell's_moment_μB": 0, "highest_filled_level": {"over_the_film's_valence_edge_eV": 2.5, "share_on_the_guest": 0.74}, "film's_strain_energy_eV": 3.95, "atoms_within_3.6_Å_of_the_guest_xyz": "C -0.48 1.06 1.63; Si -1.85 -1.14 0.30; O 0.39 -1.06 -2.02; H 0.47 1.54 1.87; O 2.25 0.40 -1.05; H -1.22 1.82 1.38; H -0.81 0.50 2.51; O -1.94 -1.96 -1.15; Si 1.88 -0.48 -2.38; Si -1.15 -1.48 -2.49; O -1.82 -2.31 1.45; O -3.26 -0.34 0.47; H -2.23 0.71 -2.58; O 3.33 0.08 1.28"}, "highest_top": {"distance_from_the_lowest_site_Å": 8.5, "film's_bonds_changed_since_then": {"made": {"Si–C": 1}}, "neighbours_Å": "H 1.85, H 1.96, Si 2.48, O 2.65", "guest's_Bader_charge_e": 0.02, "cell's_moment_μB": 0, "highest_filled_level": {"over_the_film's_valence_edge_eV": 2.72, "share_on_the_guest": 0.76}, "film's_strain_energy_eV": 0.65, "atoms_within_3.6_Å_of_the_guest_xyz": "H -0.69 1.46 0.90; H 1.04 0.97 -1.35; C -0.47 0.99 1.92; Si 0.54 -0.58 2.35; C 0.82 0.65 -2.40; O -0.24 -1.96 -1.76; O 0.53 -2.08 1.66; H -0.11 1.13 -2.71; H -1.44 0.90 2.41; H 0.11 1.78 2.41; Si 0.83 -1.17 -2.72; O 2.10 -0.20 2.63; H 1.64 1.08 -2.98"}, "hops": [{"top_eV": 0.67, "neighbours_at_the_top_Å": "H 1.93, C 2.13, H 2.17, H 2.19, Si 2.30", "next_site_eV": 0.26, "neighbours_there_Å": "C 2.00, Si 2.23, O 2.44, O 2.52", "guest_moves_Å": 5.1, "film's_largest_move_Å": 2.2, "lesser_sites_passed": 5}, {"top_eV": 0.6, "neighbours_at_the_top_Å": "C 2.00, Si 2.25", "next_site_eV": 0.29, "neighbours_there_Å": "C 2.01, Si 2.20, O 2.30", "guest_moves_Å": 1.8, "film's_largest_move_Å": 2.4, "lesser_sites_passed": 1}, {"top_eV": 0.73, "neighbours_at_the_top_Å": "H 1.85, H 1.94, O 2.33", "next_site_eV": 0.46, "neighbours_there_Å": "H 1.88, H 1.90, O 2.21", "guest_moves_Å": 4.2, "film's_largest_move_Å": 2.3, "lesser_sites_passed": 3}, {"top_eV": 0.68, "neighbours_at_the_top_Å": "H 1.83, H 1.94, H 1.96, O 2.61", "next_site_eV": 0.45, "neighbours_there_Å": "H 1.83, O 2.24, Si 2.41", "guest_moves_Å": 1.9, "film's_largest_move_Å": 2.1, "lesser_sites_passed": 1}, {"top_eV": 0.74, "neighbours_at_the_top_Å": "H 1.85, H 1.96, Si 2.48, O 2.65", "next_site_eV": 0.09, "neighbours_there_Å": "C 2.01, Si 2.23, O 2.33", "guest_moves_Å": 1.6, "film's_largest_move_Å": 2.2}, {"top_eV": 0.51, "neighbours_at_the_top_Å": "C 2.00, Si 2.24", "next_site_eV": 0.43, "neighbours_there_Å": "C 2.00, H 2.07, Si 2.25", "guest_moves_Å": 2.1, "film's_largest_move_Å": 2.2}], "film's_bonds_changed_at_the_end": {"broken": {"Si–C": 1}, "made": {"Si–C": 1}}, "lasting_change_in_the_film_eV": 0.0}}}, "run_times": ["further relaxations at one charge, in r²SCAN at the searches' cutoff, in our DFT code, 3 runs (145 atoms): 115 to 125 s each on one H100.", "a stretch of the search for hops, in r²SCAN at the searches' cutoff, in our DFT code, 4 runs (145 atoms): 1,213 to 1,783 s each on one H100.", "single points in r²SCAN, with the search for lower states, in our DFT code, 9 runs (144 to 145 atoms): 332 to 1,216 s each on 8 vCPUs (AMD EPYC 9755).", "single points in r²SCAN, then r²SCAN+rVV10, then PBEsol, with the search for lower states, in our DFT code, 9 runs (145 atoms): 233 to 415 s each on 8 vCPUs (AMD EPYC 9755).", "single points in HSE06, then DD-PBE0, with the search for lower states, in our DFT code, 9 runs (145 atoms): 36 to 44 s each on one H100.", "relaxations of the film with the guest taken out, in r²SCAN at the searches' cutoff, in our DFT code, 4 runs (144 atoms): 302 to 460 s each on 4 vCPUs (AMD EPYC 9755)."]}